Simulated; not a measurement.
{"formula": "EuIr2B2", "space_group": "Fddd", "property": "magnetic ordering temperature, exchange couplings and magnons", "method": {"name": "r²SCAN+U (U = 5.4 eV on Eu) linear response, with a classical Monte Carlo", "program": "The DFT code and UppASD 6.0.2"}, "notes": ["The spins are turned slightly, with all the electrons free to relax, and the energy is mapped on E = −Σ J e·e over pairs of unit vectors, so a positive J favours parallel spins.", "The Curie–Weiss temperature is much rougher than an ordering temperature, and can have the wrong sign where couplings compete.", "A coupling's neighbours are the number of such pairs that an atom of its first site has, on average.", "The values leave out spin–orbit coupling.", "The remaining notes are on the crystal's structure and ground state.", "r²SCAN puts Eu's filled 4f levels too high, which narrows the gap of a compound of divalent Eu or closes it, and its volume can be 5% too small. It also binds trivalent Eu too weakly, by about 0.6 eV for each Eu atom beyond its usual error, in our test against measurement.", "r²SCAN can choose the wrong magnetic order in a metal."], "caution": "The crystal's structure or ground state is in some doubt; see the notes after the results.", "values": {"curie_temperature_K": 22, "mean_field_temperature_K": 31, "curie_weiss_temperature_K": 31, "model_keeps_the_order": true, "magnon_bandwidth_meV": 3.6, "mean_spins_with_what_they_induce_μB": {"Eu": 7.02}, "chief_couplings": [{"pair": "Eu–Eu", "distance_Å": 3.85, "neighbours": 4, "J_meV": 0.71}, {"pair": "Eu–Eu", "distance_Å": 5.56, "neighbours": 4, "J_meV": 0.5}, {"pair": "Eu–Eu", "distance_Å": 5.75, "neighbours": 4, "J_meV": 0.78}, {"pair": "Eu–Eu", "distance_Å": 6.04, "neighbours": 2, "J_meV": 0.34}, {"pair": "Eu–Eu", "distance_Å": 6.12, "neighbours": 4, "J_meV": -0.15}, {"pair": "Eu–Eu", "distance_Å": 7.08, "neighbours": 4, "J_meV": 0.06}]}, "structure": {"origin_choice": 2, "cell": {"a": 6.041, "b": 9.346, "c": 10.639}, "sites": [["Eu", "8a", 0.125, 0.125, 0.125], ["Ir", "16g", 0.125, 0.125, 0.4941], ["B", "16f", 0.125, 0.4483, 0.125]], "relaxed_in": "r²SCAN", "starting_structure": "a measured one from the Crystallography Open Database"}, "ground_state": {"method": "r²SCAN", "program": "dft", "energy_above_hull_meV_per_atom": 0, "magnetic_order": "ferromagnetic"}, "notes_on_the_results": {"notes": ["Europium's couplings are weak, so they can be sensitive to the PAW data, to the U, and to the orbitals on which that acts, which here are orthogonalised pseudo-atomic ones.", "In this calculation it is a metal.", "All of one atom's couplings add up to: Eu +7.91 meV. The model fades them out between 12 and 24 Å, and each sum is of the faded ones, though the chief couplings are given whole.", "Cooled in UppASD, the model ends in a spiral with a period of about 69 Å, 0.01 meV per spin below this order. That gain is only 0.1% of the cooled state's energy. In that state the Eu–Eu pairs at 3.85 Å that are parallel in this order have a mean cosine of +0.97, and the Eu–Eu pairs at 5.75 Å that are parallel in this order have a mean cosine of +0.97. That is so near to this order that it counts as the same. But the DFT code, with all the couplings that its k-mesh gives and none faded out, warned that the order is unstable. So it is doubtful that the order holds, though the model keeps it.", "The magnons are from linear spin-wave theory without anisotropy, and some spins twist almost freely, at least in one direction, so no stiffness is given for the long waves. The higher magnons would be broadened by the electrons' spin flips.", "The response is on a k-mesh of 729 points, with a smearing of 0.1 eV.", "A metal's distant couplings converge slowly. In our test on 142 metals of up to 16 atoms, by the force theorem, a k-mesh 1.5 times as fine, with the couplings faded out by 36 Å, changed the mean-field temperature by a median 1%. It changed those stiffnesses and magnon speeds that we would give as values by a median 3%, and one in ten by over 14%, and it reversed the order's stability against small turns in 9 of the metals.", "The remaining notes are on the crystal's structure and ground state.", "Spin–orbit coupling takes the ground state's density of states at the Fermi level from 0.36 to 0.61 per eV per atom. So large a change may come from a sharp peak, and is then unreliable."]}, "run_times": {"this_property": ["r²SCAN+U single point (10 atoms, 96 k-points, spin-polarised, light settings): 14 s on 4 vCPUs (AMD EPYC).", "r²SCAN+U single point with exchange couplings (10 atoms, 9×9×9 k-mesh, spin-polarised): 4.8 min on 16 vCPUs (Intel Xeon).", "UppASD, classical Heisenberg Monte Carlo temperature scan with the model's ground state and spin waves (2 spins and 762 couplings per cell, supercells of some thousands of spins): 21 min on 2 vCPUs (AMD EPYC).", "Together these used 2.0 vCPU-hours."]}}